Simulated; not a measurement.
{"property": "energy of a planar fault", "host": "AlAs", "host_structure": "zinc-blende", "fault": "coherent twin boundary on (1 1 1)", "condition": "−3% of normal strain", "series": ["The coherent twin boundary on (1 1 1) in zinc-blende AlAs, by normal strain"], "definition": "The energy is the excess over the perfect crystal, for each unit of the fault's area. The twin is a rotated one, which keeps the crystal's polarity. The strain lies along the normal, with the plane's lattice held. Every functional's energy is at r²SCAN's constant normal stress, and counts the work done against that, which is most of the strain's effect, so their agreement on it says little.", "method": "r²SCAN, with plane waves and PAW, in a periodic cell of 44 atoms with no vacuum, and two boundaries in its 70 Å. The stacking defines the structure, so none was searched for. The atoms and the cell relaxed along the normal, keeping the threefold symmetry. The plane waves faded out smoothly about a cutoff of 390 eV, with Gaussian smearing of 0.01 eV, and energies are taken to zero width. It was relaxed on 7×7×1 k-points, and its energy is on 12×12×1. The DFT code's search for lower electronic states ran on each final structure, and included magnetic ones. HSE06, PBEsol and LDA repeated it as single points on r²SCAN's structures, at 300, 300 and 300 eV. The structures were scaled by 0.999 for PBEsol and 0.991 for LDA, which brings the pure host to that functional's own volume. HSE06 took the coarser mesh, and its energies add r²SCAN's change from that to the finer one. TASK gave band edges alone. There is no spin–orbit coupling, and no vibration or temperature. Neighbours are listed out to 3.00 Å, or to 1.22 times the nearest one's distance if that is more.", "known_errors": "Against measured intrinsic, I2 and single Shockley faults in 20 semiconductors, the median error was 10% (6 mJ/m²) in r²SCAN, 11% in HSE06, 18% in PBEsol and 29% in LDA. r²SCAN missed by a factor of 1.7 to 4.6 in ZnO, where it was low, and in GaN, InN, BeO, ZnS and ZnSe, where it was high. Other stackings' energies weren't checked. Cells half as long again moved 14 faults' energies by 1.2 mJ/m² (0.5%) on average, and at most by 9 (2.5%). The effect of strain or of carriers hasn't been checked against measurements.", "fault_energy_mJ_per_m2": {"r2SCAN": 18.2, "HSE06": 15.3, "PBEsol": 11.9, "LDA": 12.5}, "agreement": "The methods agree on the sign. They span 6.3, or 44% of their mean size.", "band_edges": {"about": "These are one-electron levels of the repeated cell, with no exciton. Each shift is from the perfect crystal's edge, aligned by the atoms' potentials midway between faults, and a narrowing over the gap means that the bands overlap. r²SCAN looked for the edges at the crystal's valleys and along lines of the plane's zone, and the other functionals took its best k-points, which are in the cell's first two reciprocal vectors. A share is a level's within 4 Å of a fault's middle, where 18% of the atoms lie. A level that the fault binds weakly or repels depends on the faults' spacing, and on the field that their steps of potential leave between them. A shift away from the gap comes from the repetition, and a lone fault has none. Against 12 measured falls of an exciton's energy at stacking faults, HSE06's narrowing had a median error of 23% (0.03 eV). It was within 15% for six of seven faults in 4H-SiC and 78% too large for the (4,1) fault, and 31 to 52% too small in GaN, ZnO and GaAs. Other boundaries' levels weren't checked. Cells half as long again moved five narrowings by 0.02 eV (14%) on average, and more than doubled 3C-SiC's, which is polar.", "HSE06": {"perfect_gap_eV": 1.83, "narrowing_eV": -0.049, "last_filled_level": {"shift_eV": -0.001, "share_near_a_fault": 0.18, "k_in_the_plane": [0.0, 0.0]}, "first_empty_level": {"shift_eV": 0.049, "share_near_a_fault": 0.05, "k_in_the_plane": [0.5, 0.0]}}, "r2SCAN": {"perfect_gap_eV": 1.556, "narrowing_eV": -0.048, "last_filled_level": {"shift_eV": -0.001, "share_near_a_fault": 0.18, "k_in_the_plane": [0.0, 0.0]}, "first_empty_level": {"shift_eV": 0.047, "share_near_a_fault": 0.05, "k_in_the_plane": [0.5, 0.0]}}, "TASK": {"perfect_gap_eV": 2.18, "narrowing_eV": -0.052, "last_filled_level": {"shift_eV": 0.0, "share_near_a_fault": 0.18, "k_in_the_plane": [0.0, 0.0]}, "first_empty_level": {"shift_eV": 0.052, "share_near_a_fault": 0.04, "k_in_the_plane": [0.5, 0.0]}}, "agreement_on_the_narrowing": "The methods agree on the sign. They span 0.004, or 8% of their mean size."}, "rise_in_an_electron's_potential_energy_across_the_fault_towards_the_cation_face_eV": {"r2SCAN": 0.036, "HSE06": 0.038, "PBEsol": 0.036, "LDA": 0.034}, "at_the_fault_r2SCAN": {"energy_for_each_cell_of_the_plane_meV": 15.9, "area_of_that_cell_ang2": 13.96, "on_the_coarser_mesh_mJ_per_m2": 18.3, "expansion_along_the_normal_ang": 0.014, "layers_by_cubic_or_hexagonal_stacking": "ccccchcccccccccchccccc", "nearest_inequivalent_atoms": [{"element": "As", "height_ang": -5.16, "stacking": "cubic", "neighbours_ang": "1 Al at 2.417, 3 Al at 2.441", "bader_charge_e": -2.13}, {"element": "Al", "height_ang": -4.4, "stacking": "cubic", "neighbours_ang": "1 As at 2.416, 3 As at 2.441", "bader_charge_e": 2.13}, {"element": "As", "height_ang": -1.99, "stacking": "cubic", "neighbours_ang": "1 Al at 2.416, 3 Al at 2.444", "bader_charge_e": -2.13}, {"element": "Al", "height_ang": -1.21, "stacking": "hexagonal", "neighbours_ang": "1 As at 2.426, 3 As at 2.444", "bader_charge_e": 2.13}, {"element": "As", "height_ang": 1.21, "stacking": "hexagonal", "neighbours_ang": "1 Al at 2.426, 3 Al at 2.440", "bader_charge_e": -2.13}, {"element": "Al", "height_ang": 1.97, "stacking": "cubic", "neighbours_ang": "1 As at 2.417, 3 As at 2.440", "bader_charge_e": 2.13}, {"element": "As", "height_ang": 4.39, "stacking": "cubic", "neighbours_ang": "1 Al at 2.417, 3 Al at 2.441", "bader_charge_e": -2.13}, {"element": "Al", "height_ang": 5.15, "stacking": "cubic", "neighbours_ang": "1 As at 2.417, 3 As at 2.441", "bader_charge_e": 2.13}]}, "perfect_crystal_r2SCAN": {"space_group": "F-43m (216)", "unstrained_cell_to_which_the_indices_refer": {"a_ang": 5.679, "b_ang": 5.679, "c_ang": 5.679, "alpha": 90.0, "beta": 90.0, "gamma": 90.0}, "bulk_modulus_at_fixed_shape_and_sites_GPa": 76, "unstrained_gap_eV": 1.81, "stress_xx_yy_zz_GPa_tension_positive": [-1.3, -1.3, -4.8], "atoms": [{"element": "As", "neighbours_ang": "1 Al at 2.417, 3 Al at 2.441", "bader_charge_e": -2.13}, {"element": "Al", "neighbours_ang": "1 As at 2.417, 3 As at 2.441", "bader_charge_e": 2.13}]}, "structure_r2SCAN": {"space_group": "P6_3mc (186)", "cell_ang": [[4.016, 0.0, 0.0], [2.008, 3.478, 0.0], [0.0, 0.0, 69.995]], "atoms_ang": ["Al 0.000 0.000 -0.015", "As 0.000 0.000 2.402", "Al 4.016 2.318 3.165", "As 4.016 2.318 5.582", "Al 2.008 1.159 6.346", "As 2.008 1.159 8.763", "Al 0.000 0.000 9.526", "As 0.000 0.000 11.943", "Al 4.016 2.318 12.706", "As 4.016 2.318 15.122", "Al 2.008 1.159 15.895", "As 2.008 1.159 18.320", "Al 4.016 2.318 19.082", "As 4.016 2.318 21.499", "Al 0.000 0.000 22.262", "As 0.000 0.000 24.679", "Al 2.008 1.159 25.442", "As 2.008 1.159 27.859", "Al 4.016 2.318 28.622", "As 4.016 2.318 31.039", "Al 0.000 0.000 31.803", "As 0.000 0.000 34.220", "Al 2.008 1.159 34.983", "As 2.008 1.159 37.400", "Al 4.016 2.318 38.163", "As 4.016 2.318 40.580", "Al 0.000 0.000 41.343", "As 0.000 0.000 43.760", "Al 2.008 1.159 44.524", "As 2.008 1.159 46.941", "Al 4.016 2.318 47.703", "As 4.016 2.318 50.119", "Al 0.000 0.000 50.893", "As 0.000 0.000 53.318", "Al 4.016 2.318 54.080", "As 4.016 2.318 56.497", "Al 2.008 1.159 57.260", "As 2.008 1.159 59.677", "Al 0.000 0.000 60.440", "As 0.000 0.000 62.857", "Al 4.016 2.318 63.620", "As 4.016 2.318 66.037", "Al 2.008 1.159 66.800", "As 2.008 1.159 69.217"]}, "run_times": ["r²SCAN relaxation of the perfect crystal, in the DFT code (2 atoms): 7 s on 8 vCPUs (AMD EPYC).", "r²SCAN relaxation of a fault, with single points of it and of the perfect crystal, in the DFT code (44 atoms): 348 s on 16 vCPUs (AMD EPYC 9755).", "HSE06 single points on r²SCAN's structures, in the DFT code (44 atoms): 598 s on 16 vCPUs (AMD EPYC 9R45).", "PBEsol search for the perfect crystal's volume, in the DFT code (2 atoms): 4 s on 8 vCPUs (AMD EPYC).", "PBEsol single points on r²SCAN's structures, in the DFT code (44 atoms): 74 s on 16 vCPUs (Intel Xeon).", "LDA search for the perfect crystal's volume, in the DFT code (2 atoms): 10 s on 8 vCPUs (Intel Xeon).", "LDA single points on r²SCAN's structures, in the DFT code (44 atoms): 129 s on 16 vCPUs (AMD EPYC 9755).", "TASK single points on r²SCAN's structures, in the DFT code (44 atoms): 352 s on 16 vCPUs (Intel Xeon 6975P-C)."]}